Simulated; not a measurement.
{"formula": "InCrTe2", "space_group": "R-3m", "property": "band gap", "method": {"name": "HSE06, without phonons or spin–orbit coupling", "program": "dft", "known_error": "In our tests HSE06 left no gap in two magnets that are measured to have one of about 1 eV or more."}, "notes": ["The calculation keeps the crystal's symmetry, so it could miss a gap that needs orbitals or charges to order, or atoms to pair.", "The remaining notes are on the crystal's structure and ground state.", "r²SCAN+rVV10 can give a metal moments that are too large, or that the real one lacks, and can choose the wrong order.", "r²SCAN puts the magnetic metals Cr, Fe and Co too low in energy beside many of their compounds, so this crystal's energy above the hull may be too high."], "caution": "The crystal's structure or ground state is in some doubt; see the notes after the results.", "values": {"band_gap_eV": 0.0}, "structure": {"cell": {"a": 4.179, "c": 21.188}, "sites": [["In", "3a", 0, 0, 0], ["Cr", "3b", 0, 0, 0.5], ["Te", "6c", 0, 0, 0.2364]], "relaxed_in": "r²SCAN+rVV10", "starting_structure": "a calculated one from the Alexandria database"}, "ground_state": {"method": "r²SCAN+rVV10", "program": "dft", "energy_above_hull_meV_per_atom": 52, "band_gap_eV": 0.0, "band_gap_with_spin_orbit_eV": 0.0, "magnetic_order": "antiferromagnetic"}, "notes_on_the_results": {"notes": ["The remaining notes are on the crystal's structure and ground state.", "Against the structure on which the magnetic orders were first compared, the lowest one's relaxation strains the crystal by up to 3.4% and shifts atoms by up to 0.05 Å."]}, "run_times": {"this_property": ["HSE06 single point with band energies, 2 runs (8 atoms, 100 k-points, bands at 5 k-points, spin-polarised): 2.0 to 2.2 min each on 16 vCPUs (Intel Xeon).", "PBEsol+U single point, 6 runs (8 atoms, 16 k-points, spin-polarised): 5 to 7 s each on 4 vCPUs (Intel Xeon), summing to 38 s.", "PBEsol+U search for the lowest filling of the orbitals (8 atoms, 16 k-points, spin-polarised, light settings): 25 s on 4 vCPUs (Intel Xeon).", "Together these used 72 vCPU-minutes."]}}